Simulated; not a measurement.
{"formula": "Tl2AcBiS4", "space_group": "P2/m", "property": "Bader charges", "method": {"name": "r²SCAN+rVV10, with Bader's analysis of the density", "program": "our DFT code", "known_error": "In our tests on over 100 crystals, our DFT code's and VASP's mean charges of an element differed by 0.01 e in the median, and by about 0.3 e at most, in perchlorates, where our DFT code's match a calculation with all the electrons."}, "notes": ["Sites are numbered by element in the order of the structure's list, and are given only where an element's atoms differ by 0.05 e or more.", "A Bader charge is not an oxidation state: in a salt it's usually smaller, and in an alloy it also counts how the atoms share the space.", "Our own script averages the atoms' charges, and gives any maximum of the density on a bond between two like atoms of a non-metal or metalloid to those atoms.", "The values leave out spin–orbit coupling.", "The remaining notes are on the crystal's structure and ground state.", "The ground state's two gaps alone don't show whether spin–orbit coupling has inverted the bands.", "Without spin–orbit coupling, the gap in r²SCAN+rVV10 of a compound of Pb, Bi or Po can be far wider than the real one, as it is in PbTe and Bi₂Te₃.", "With spin–orbit coupling a gap in r²SCAN+rVV10 is usually too narrow, unless the bands are inverted, so it needn't be nearer the real one than the gap without."], "values": {"mean_charges_e": {"Tl": 0.6, "Bi": 1.35, "Ac": 2.04, "S": -1.15}, "charges_of_unlike_sites_e": {"S1": -1.09, "S2": -1.2}, "mean_basin_volumes_Å3": {"Tl": 31.1, "Bi": 22.9, "Ac": 24.4, "S": 30.3}}, "structure": {"cell": {"a": 7.352, "b": 4.259, "c": 7.765, "beta": 108.54}, "sites": [["Tl", "1a", 0, 0, 0], ["Tl", "1e", 0.5, 0.5, 0], ["Bi", "1f", 0, 0.5, 0.5], ["Ac", "1g", 0.5, 0, 0.5], ["S", "2m", 0.2278, 0, 0.7119], ["S", "2n", 0.2504, 0.5, 0.285]], "relaxed_in": "r²SCAN+rVV10", "starting_structure": "a calculated one from the Alexandria database"}, "ground_state": {"method": "r²SCAN+rVV10", "program": "our DFT code", "energy_above_hull_meV_per_atom": 41, "magnetic_order": "none"}, "run_times": {"this_property": ["Our DFT code, r²SCAN+rVV10 single point with Bader charges (8 atoms, 168 k-points): 23 s on 4 vCPUs (AMD EPYC)."]}}